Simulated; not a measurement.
{"formula": "NiSnF6·6H2O", "space_group": "R-3", "property": "band gap", "method": {"name": "HSE06, without phonons or spin–orbit coupling, but for the values that name the coupling", "program": "dft", "known_error": "In our tests on 44 magnetic insulators of 3d metals, HSE06 missed the measured gap, mostly an edge of absorption, by 0.7 eV on average, and was usually too wide."}, "notes": ["The least direct gap is taken within one spin.", "Excitations within a partly filled d shell can absorb light far below this gap.", "That is with the moments along c, and is only an estimate, since a magnet's band edges may be other states in the two methods.", "Coordinates of k are in the reciprocal axes of the conventional cell.", "The remaining notes are on the crystal's structure and ground state.", "r²SCAN+U+rVV10 can choose the wrong magnetic order, or give one to a crystal that really has none."], "caution": "The crystal's structure or ground state is in some doubt; see the notes after the results.", "values": {"band_gap_eV": 5.35, "gap_type": "between opposite spins", "valence_top_at": "zone-boundary point k = (0.5, 0.5, 0)", "conduction_bottom_at": "Γ", "least_direct_gap_eV": 5.45, "least_direct_gap_at": "Γ", "band_gap_with_spin_orbit_eV": 5.33, "sizes_of_the_largest_moments_within_atomic_spheres_μB": {"Ni": 1.75}}, "structure": {"cell": {"a": 9.608, "c": 9.85}, "sites": [["Ni", "3a", 0, 0, 0], ["Sn", "3b", 0, 0, 0.5], ["O", "18f", 0.0113, 0.1828, 0.8854], ["H", "18f", 0.038, 0.1938, 0.7893], ["H", "18f", 0.0527, 0.5898, 0.7676], ["F", "18f", 0.082, 0.1927, 0.6157]], "relaxed_in": "r²SCAN+U+rVV10 (U = 2.4 eV on Ni)", "starting_structure": "a calculated one from the Open Quantum Materials Database"}, "ground_state": {"method": "r²SCAN+U+rVV10", "program": "dft", "energy_above_hull_meV_per_atom": 0, "band_gap_eV": 4.19, "band_gap_with_spin_orbit_eV": 4.17, "magnetic_order": "ferromagnetic", "kind_of_order_is_decided_in_this_method": false}, "notes_on_the_results": {"notes": ["The valence top is in the minority spin, and the conduction bottom in the other.", "The gap with spin–orbit coupling is HSE06's, less the 0.02 eV that the coupling takes from the gap in r²SCAN+U+rVV10 on this structure.", "The remaining notes are on the crystal's structure and ground state.", "The magnetic order is undecided, since the lowest states are too close to rank with confidence."]}, "run_times": {"this_property": ["HSE06 single point with band energies (26 atoms, 3×3×3 k-mesh, bands at 3 k-points, spin-polarised): 31 s on 16 vCPUs (AMD EPYC)."]}}